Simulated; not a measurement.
{"formula": "C28H32CdN2O4P2S4", "space_group": "P-1", "property": "band gap under pressure", "method": {"name": "r²SCAN+rVV10, from cells of slightly less and more volume with the shape and atoms relaxed, at 0 K", "program": "dft", "known_error": "In our tests of r²SCAN on nine mostly stiff crystals without moments, the gap's dE/d ln V was on average 1.0 eV from the measured one and its dE/dP 7 meV per GPa, though a soft crystal's error per GPa can be many times that."}, "notes": ["The remaining notes are on the crystal's structure and ground state.", "The gap in r²SCAN+rVV10 is typically 20 to 30% too narrow, by our tests."], "caution": "Some of these results are doubtful; see the notes after them.", "structure": {"cell": {"a": 7.952, "b": 9.931, "c": 10.213, "alpha": 92.29, "beta": 99.37, "gamma": 100.58}, "sites": [["N", "2i", 0.2241, 0.0077, 0.1915], ["H", "2i", 0.0087, 0.9071, 0.3776], ["H", "2i", 0.0971, 0.8211, 0.5978], ["H", "2i", 0.0613, 0.5327, 0.1739], ["H", "2i", 0.1271, 0.6097, 0.339], ["H", "2i", 0.1992, 0.2008, 0.2555], ["H", "2i", 0.2148, 0.6394, 1.0079], ["H", "2i", 0.2372, 0.6372, 0.8392], ["H", "2i", 0.2663, 0.5162, 0.2664], ["H", "2i", 0.3301, 0.5228, 0.9451], ["H", "2i", 0.2656, 0.8145, 0.1446], ["H", "2i", 0.3089, 0.536, 0.5034], ["H", "2i", 0.387, 0.2048, 0.4729], ["H", "2i", 0.3924, 0.4521, 0.7231], ["H", "2i", 0.4425, 0.2824, 0.0981], ["H", "2i", 0.4468, 0.8371, 0.9678], ["H", "2i", 0.4624, 0.8014, 0.3524], ["Cd", "1a", 0, 0, 0], ["C", "2i", 0.0084, 0.2384, 0.4743], ["C", "2i", 0.0588, 0.191, 0.5969], ["C", "2i", 0.0987, 0.3626, 0.439], ["C", "2i", 0.1314, 0.5219, 0.2724], ["C", "2i", 0.1979, 0.2671, 0.6883], ["C", "2i", 0.2604, 0.1142, 0.2822], ["C", "2i", 0.2381, 0.4395, 0.5287], ["C", "2i", 0.2855, 0.3916, 0.6531], ["C", "2i", 0.3038, 0.6266, 0.9395], ["C", "2i", 0.2974, 0.8994, 0.2198], ["C", "2i", 0.3673, 0.1155, 0.4038], ["C", "2i", 0.4065, 0.8923, 0.3385], ["C", "2i", 0.4432, 0.0019, 0.4355], ["C", "2i", 0.4692, 0.7318, 0.9708], ["P", "2i", 0.248, 0.2045, 0.8499], ["O", "2i", 0.0436, 0.3974, 0.3152], ["O", "2i", 0.4448, 0.2855, 0.8954], ["S", "2i", 0.1001, 0.2657, 0.9745], ["S", "2i", 0.2321, 0.001, 0.8344]], "relaxed_in": "r²SCAN+rVV10", "starting_structure": "a measured one from the Crystallography Open Database"}, "values": {"gap_slope_with_pressure_meV_per_GPa": null, "gap_slope_with_log_volume_eV": null, "least_direct_gap_slope_with_log_volume_eV": null, "hydrostatic_bulk_modulus_GPa": null}, "ground_state": {"method": "r²SCAN+rVV10", "program": "dft", "energy_above_hull_meV_per_atom": 193, "band_gap_eV": 2.06, "magnetic_order": "none"}, "notes_on_the_results": {"notes": ["Under pressure the structure rearranges, with atoms moving by up to 0.13 Å, so the numbers that follow may be far off, and don't count as results. With 2% less and more volume (steps of 0.02 in ln V), and the shape and atoms relaxed, the pressure changes by +0.17 and −0.15 GPa, which is a bulk modulus of 8.0 GPa. Each 1% of volume changes a by 0.43%, b by 0.31% and c by 0.37%, and the angles too. The r²SCAN+rVV10 gap changes by +20 meV when squeezed and by −16 meV when stretched, so dE/d ln V is −0.90 eV and dE/dP is 111.8 meV per GPa. The least direct gap changes by +7 meV when squeezed and by −6 meV when stretched, so its dE/d ln V is −0.34 eV and its dE/dP is 42.8 meV per GPa."]}, "run_times": {"this_property": ["r²SCAN+rVV10 relaxation in a fixed cell, 9 runs (73 atoms, 60 k-points): from 37 s (1 step) to 2.7 min (11 steps) on 16 vCPUs (AMD EPYC), summing to 19 min.", "r²SCAN+rVV10 single point with band energies, 3 runs (73 atoms, 12 k-points): from 22 s to 49 s (both of those: bands at 37 k-points) on 16 vCPUs, summing to 97 s.", "Together these used 5.5 vCPU-hours."]}}